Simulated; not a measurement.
{"formula": "Ba6Sc2Al4O15", "space_group": "P2/c", "property": "point defect", "of": {"defect": "La on Ba's site", "site": ["Ba", "4g", 0.4987, 0.2533, 0.5806]}, "method": {"name": "r²SCAN supercell at one k-point, searched from several starting structures in PBEsol, relaxed in VASP, given its energies by single points in our DFT code, corrected for its size, and set against HSE06's band edges", "program": "VASP 6.6.1 for the supercells' structures, with our DFT code for their energies, our DFT code for the band edges and the permittivity, and pydefect 0.10.1 for the correction", "known_error": "Twenty donors' levels were 0.15 eV from measured ones on average, but the seven deeper than 0.1 eV were 0.4 off and the worst 1.4; formation energies were 0.5 eV off for Schottky and Frenkel pairs, nearly all in halides, and a like calculation of neutral oxygen vacancies was 0.8 eV off. All those tests but the oxygen vacancies' had VASP's energies for the supercells, and not our DFT code's. The cells weren't relaxed again in our DFT code, which would usually change the energies only slightly. A capture's relaxation and emission peak are more sensitive to that."}, "notes": ["Where La has a partly filled d or f shell, its levels are less sure, since r²SCAN misplaces such a shell.", "The remaining notes are on the crystal's structure and ground state.", "The gap in r²SCAN is typically 20 to 30% too narrow, by our tests."], "caution": "Some of these results are doubtful; see the notes after them.", "structure": {"cell": {"a": 7.756, "b": 5.769, "c": 18.067, "beta": 92.02}, "sites": [["Ba", "2e", 0, 0.2347, 0.25], ["Ba", "2f", 0.5, 0.1926, 0.25], ["Ba", "4g", 0.0276, 0.2475, 0.5884], ["Ba", "4g", 0.4987, 0.2533, 0.5806], ["Sc", "4g", 0.2515, 0.2496, 0.4114], ["Al", "4g", 0.2226, 0.2581, 0.7715], ["Al", "4g", 0.2492, 0.2485, 0.0535], ["O", "2e", 0, 0.7205, 0.25], ["O", "4g", 0.0563, 0.2597, 0.1037], ["O", "4g", 0.2366, 0.0038, 0.4965], ["O", "4g", 0.238, 0.4933, 0.9923], ["O", "4g", 0.2444, 0.023, 0.8347], ["O", "4g", 0.2658, 0.4843, 0.3213], ["O", "4g", 0.3174, 0.1839, 0.6902], ["O", "4g", 0.4674, 0.251, 0.0889]], "relaxed_in": "r²SCAN", "starting_structure": "a guess, made by putting other elements into another crystal's structure, and relaxing or resizing it with learned potentials"}, "values": {"host_band_gap_eV": 5.37, "stable_charges": [1, 0, -1], "transition_levels": [{"charges": "+1/0", "above_valence_band_eV": 4.76, "below_conduction_band_eV": 0.62, "kind": "electron localised at the defect"}, {"charges": "0/-1", "above_valence_band_eV": null, "below_conduction_band_eV": null}], "formation_energy_with_fermi_level_at_valence_band_top_eV": {"+1": -3.8, "0": 0.96, "-1": 6.19}, "formation_energy_with_fermi_level_in_mid_gap_eV": -1.11, "growth_for_these_energies": {"favours_the_defect": "most", "chemical_potentials_from_elements_at_0_K_eV": {"La": -0.97, "Ba": -0.23}, "in_equilibrium_with": ["solid Ba₇Al₁₀ from the Materials Project", "solid BaAl₂O₄ from the Materials Project", "solid LaAlO₃ from the Materials Project", "solid BaLa₂Sc₂O₇ from the Materials Project"]}, "unpaired_electrons": {"+1": 0, "0": 1, "-1": 0}, "capture_of_a_carrier": {"charge_before": 0, "captures": "hole", "zero_phonon_line_eV": 4.76, "relaxation_energy_eV": 1.18, "mean_phonon_energy_meV": 62, "huang_rhys_factor": 18.9, "classical_barrier_to_nonradiative_capture_eV": 2.71, "emission_peak_if_radiative_eV": 3.58, "emission_width_at_300_K_eV": 0.7}}, "ground_state": {"method": "r²SCAN", "program": "our DFT code", "energy_above_hull_meV_per_atom": 0, "magnetic_order": "none"}, "notes_on_the_results": {"notes": ["Charges from +1 to −1 were calculated, in a supercell of 108 atoms whose images lie 9.7 Å apart. There, at one mean-value k-point, away from Γ, VASP relaxed 13 defect structures with PBEsol, and then, with r²SCAN, the best at each charge that the defect held. A relaxation stops, often at its first step in the second functional, once it is predicted to gain under 4 meV more in the first or 8 meV in the second, and that gain is counted. One that runs out of steps may have up to 50 meV left. The size correction (after Kumagai and Oba) uses a static permittivity of 15 to 23 by axis. Of three sites it is on the one that is lowest at a charge of +1, by 0.24 and 0.43 eV in PBEsol. Its other charges were started only there, and on another site its levels may differ. Of the four sites that Ba has, only three were calculated.", "Aligned by the mean electrostatic potential, HSE06's valence-band top lies 0.77 eV below r²SCAN's, and its conduction-band bottom 0.29 eV above r²SCAN's, whose gap is 4.32 eV with the supercell's settings. Unless it is said below, a deep level stays put while those edges move, so its depth changes by that edge's shift.", "The formation energies and levels are from single points in our DFT code with r²SCAN, at the same k-point, on the structures that VASP relaxed: the perfect cell's and the defect's at charges of +1, 0 and −1, and also as the trapped electron distorts it. The elements' energies are our DFT code's too, as the chemical potentials are. The structures, the spins, the orbitals that decide which states count and the relaxation that follows a capture are VASP's. So are r²SCAN's own gap and band edges above, and the energy by which the perfect crystal traps a carrier, which therefore compares only roughly with the energies here.", "At the level (+1/0) the electron is localised on a single Sc (one with 6 O neighbours). Its energy is taken from the orbital that it fills, in the distorted cell with that orbital empty, since r²SCAN would spread it out, and moves with the conduction-band bottom from r²SCAN to HSE06. The level (0/−1) isn't settled, since if the localised electron comes out too deep, it comes out too near the conduction band. The crossing (+1/−1) doesn't depend on that, and lies 4.99 eV above the valence-band top.", "At a charge of +1, it has 9 O at 2.28 to 2.86 Å, where Ba had 9 O at 2.50 to 2.92 Å. At a charge of −1, it has 9 O at 2.28 to 2.96 Å, where Ba had 9 O at 2.50 to 2.92 Å. At a charge of 0 the defect has the localised electron. 75% of its orbital is on one Sc, with 15% on one La nearby. The Sc's 6 bonds to O, of 2.08 to 2.38 Å, lengthen by between 0.03 and 0.14 Å. Farther out, one La at 3.45 Å moves most, by 0.29 Å inwards.", "At a charge of 0 the defect can capture a hole from the valence-band top, which frees 4.76 eV. The atoms then move, by 4.3 amu^½ Å in mass-weighted distance, and give 1.18 eV to phonons, so the emission peaks at 3.58 eV. Of that relaxation, 0.31 eV is the correction for the cell's size, mostly for the ions' polarisation beyond it. The motion and its forces are only those within the cell. By the forces that set off that motion, the phonons' mean energy is 62 meV, and so the Huang–Rhys factor is 19. That makes the band 0.64 eV wide at half its height in the cold, and 0.70 eV at 300 K. The two states' parabolas cross 2.7 eV up, which is the classical barrier to capture without light. Any error in HSE06's gap passes into these energies. Stiff modes rule the phonons' mean energy, so the Huang–Rhys factor is a lower bound. The hole is taken from its band's edge, though by this method it first traps itself in this crystal, by 0.86 eV, which would lower the zero-phonon line by as much. In our tests in GaN, this method's emission peaks were 0.15 to 0.9 eV too low.", "By this method an electron also traps itself in the perfect crystal, by perhaps 0.38 eV, so no more than the rest of its depth binds it to the defect.", "These numbers aren't settled, and are only for information. Counted from the valence-band top, the runs put the level (0/−1) at 5.23 eV.", "O₂ is taken as no richer than at 1000 K and 1 bar, and all else is at 0 K. With the Fermi level less than 3.80 eV above the valence-band top its energy is below zero, so it would form until it had pushed the Fermi level back.", "The charge 0 is stable by only 0.24 eV, which is within this method's error, so it may not be stable at all. Only the nearest neighbours are listed, so longer bonds may be left out. HSE06 often makes so wide a gap too narrow, by a few tenths of an eV or, in the widest, by over 2 eV, so levels may lie further from one edge or both than is given, and one just inside the true gap may be missed. The edges' error also passes into the formation energies of charged states, and of those with a shallow or localised carrier."]}, "run_times": {"this_property": ["Our DFT code, r²SCAN single point (54 atoms, 12 k-points): 7 s on 16 vCPUs (AMD EPYC).", "Our DFT code, HSE06 single point with band energies (54 atoms, 8 k-points, bands at 1 k-point): 4.2 min on 32 vCPUs (Intel Xeon).", "Our DFT code, r²SCAN single point with band energies (54 atoms, 30 k-points, bands at 4 k-points): 17 s on 16 vCPUs (Intel Xeon).", "Our DFT code, r²SCAN DFPT Γ-point phonons, permittivity and Born charges with their ground state (54 atoms, 12 k-points, further k-points of its own for the field's response): 2.6 min on 16 vCPUs (AMD EPYC).", "pydefect, finite-size charge corrections, 21 runs: 3 to 6 s each on 4 vCPUs, summing to 69 s.", "Our DFT code, r²SCAN single point, 5 runs (108 atoms, 1 k-point): from 25 s to 98 s (spin-polarised) on 4 vCPUs, summing to 5.6 min.", "Our DFT code, r²SCAN single point with band energies (54 atoms, 30 k-points, bands at 12 k-points): 3.6 min on 4 vCPUs (Intel Xeon).", "Its runs, timed or not, include those on the perfect crystal, and any on an element, but not those behind its hull of competing phases."]}}